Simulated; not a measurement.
{"formula": "Pb2BiAuTe2S3", "space_group": "Pmmn", "property": "Bader charges", "method": {"name": "r²SCAN+rVV10, with Bader's analysis of the density", "program": "our DFT code", "known_error": "In our tests on over 100 crystals, our DFT code's and VASP's mean charges of an element differed by 0.01 e in the median, and by about 0.3 e at most, in perchlorates, where our DFT code's match a calculation with all the electrons."}, "notes": ["A Bader charge is not an oxidation state: in a salt it's usually smaller, and in an alloy it also counts how the atoms share the space.", "Our own script averages the atoms' charges, and gives any maximum of the density on a bond between two like atoms of a non-metal or metalloid to those atoms.", "Electrons between the atoms, as in an electride, count as an atom's unless the density has a maximum there.", "The values leave out spin–orbit coupling."], "caution": "The crystal's structure or ground state is in some doubt; see the notes after the results.", "values": {"mean_charges_e": {"Pb": 1.06, "Bi": 1.32, "Au": -0.3, "Te": -0.1, "S": -0.98}, "mean_basin_volumes_Å3": {"Pb": 24.1, "Bi": 22.5, "Au": 24.8, "Te": 31.9, "S": 26.4}}, "structure": {"origin_choice": 2, "cell": {"a": 4.087, "b": 12.363, "c": 9.434}, "sites": [["Pb", "4e", 0.25, 0.5783, 0.1841], ["Bi", "2a", 0.25, 0.25, 0.1401], ["Au", "2b", 0.25, 0.75, 0.5062], ["Te", "4e", 0.25, 0.1093, 0.4888], ["S", "2a", 0.25, 0.25, 0.8635], ["S", "4e", 0.25, 0.5919, 0.8871]], "relaxed_in": "r²SCAN+rVV10", "starting_structure": "a measured one from the Crystallography Open Database"}, "ground_state": {"method": "r²SCAN+rVV10", "program": "our DFT code", "energy_above_hull_meV_per_atom": 0, "magnetic_order": "none"}, "notes_on_the_results": {"notes": ["The remaining notes are on the crystal's structure and ground state.", "Learned potentials relaxed some other structures of this formula and put them higher, and DFT didn't calculate them, so one may still be lower."]}, "run_times": {"this_property": ["Our DFT code, r²SCAN+rVV10 single point with Bader charges (18 atoms, 192 k-points): 41 s on 16 vCPUs (AMD EPYC)."]}}